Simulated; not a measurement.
{"series": "Hf0.5Zr0.5O2 with 4 X on cation sites and 2 anion vacancies, in a cell of 32 formula units, as a (111) film at -2% strain", "what_changes": "the element X", "about": "These values are gathered from the members' own records, and the series may have further members that aren't given here. A pair of members is compared in the methods that have both. The methods disagree on it if two put it in opposite orders, each by more than any stated margin, and it's otherwise too close to tell if one is within that margin. Signs are counted likewise. A percentage is null where the mean size is within the margin. Agreement between methods doesn't show that they're right.", "quantities": [{"quantity": "the tetragonal (P4₂/nmc) phase's energy over that of the polar phase in the film's named orientation, in meV per formula unit", "methods_and_checks": ["DFT, from structures that the learned potential PET-MAD proposed. Each semilocal functional has its own relaxations, and any other method is a single point on those of r²SCAN+rVV10. A film is a bulk cell, strained from its own composition's stress-free polar phase. This phase takes its lowest orientation on that plane in r²SCAN+rVV10, while the polar one that it's set against isn't turned. The other methods mostly keep that orientation, which needn't be their lowest. The nearest checks against measurements follow, for r²SCAN+rVV10. The tetragonal phase's energy over the monoclinic's at 0 K, against the heats of that change in hot HfO2 and ZrO2: 28% too high on 2 values (mark 30%); the change is 98% off. This missed our marks. Whether the dopants with which one lab found a high remanent polarisation (Y, La, Sr, Ba, Nd, Sm and Er) favour polar over monoclinic HfO2, at 6.25%, more than those with a low one (Al, Ga, In, Mg, Co and Ni): 42 of 42 pairs go the right way. This met our marks. The order within either group wasn't tested. Which way HfO2's phases move with more Y, Sr, Ba, Mg or Ce, against experiment: 5 of 6 go the right way. This met our marks. The wrong one is Mg's."], "members": [{"member": "Al", "note": "No value, as the polar phase relaxed to a structure nearer to the tetragonal phase."}, {"member": "Y", "r²SCAN": -16.7, "PBEsol": -24.0, "LDA": -41.9, "HSE06": -21.6}, {"member": "La", "note": "No value, as the polar phase distorted past our own limits for counting it as that phase, or changed its variant."}, {"member": "Gd", "note": "In r²SCAN+rVV10 the tetragonal cell is nearer to the cubic phase than to the tetragonal one. Its own record lists a doubt. The cell that is listed as tetragonal is so only on average. It has distorted with the cell's own period, and only 57% of the Hf and Zr that could have eight bonds keep them. An undistorted tetragonal phase would lie higher.", "r²SCAN": -30.9, "PBEsol": -36.0, "LDA": -52.5, "HSE06": -34.1}, {"member": "Ga", "note": "No value, as the polar phase relaxed to a structure nearer to the tetragonal phase."}, {"member": "Sc", "note": "Its own record lists a doubt. The cell that is listed as the polar phase is strongly distorted, and lies 32% of the way to the tetragonal phase. Of the Hf and Zr that could have eight bonds in the tetragonal cell, fewer keep them in r²SCAN (57%) than in r²SCAN+rVV10 (90%). So that cell has distorted there, and part of the difference between the functionals is one of structure.", "PBEsol": -6.1, "LDA": -19.8, "HSE06": -5.1}]}, {"quantity": "the best-oriented polar phase's energy over that of the polar phase in the film's named orientation, in meV per formula unit", "methods_and_checks": ["DFT, from structures that the learned potential PET-MAD proposed. Each semilocal functional has its own relaxations, and any other method is a single point on those of r²SCAN+rVV10. A film is a bulk cell, strained from its own composition's stress-free polar phase. This phase takes its lowest orientation on that plane in r²SCAN+rVV10, while the polar one that it's set against isn't turned. The other methods mostly keep that orientation, which needn't be their lowest. The nearest checks against measurements follow, for r²SCAN+rVV10. The tetragonal phase's energy over the monoclinic's at 0 K, against the heats of that change in hot HfO2 and ZrO2: 28% too high on 2 values (mark 30%); the change is 98% off. This missed our marks. Whether the dopants with which one lab found a high remanent polarisation (Y, La, Sr, Ba, Nd, Sm and Er) favour polar over monoclinic HfO2, at 6.25%, more than those with a low one (Al, Ga, In, Mg, Co and Ni): 42 of 42 pairs go the right way. This met our marks. The order within either group wasn't tested. Which way HfO2's phases move with more Y, Sr, Ba, Mg or Ce, against experiment: 5 of 6 go the right way. This met our marks. The wrong one is Mg's."], "members": [{"member": "Al", "note": "No value, as the polar phase relaxed to a structure nearer to the tetragonal phase."}, {"member": "Y", "r²SCAN+rVV10": -0.2, "LDA": -0.4, "HSE06": -0.4}, {"member": "La", "note": "No value, as the polar phase distorted past our own limits for counting it as that phase, or changed its variant."}, {"member": "Gd", "r²SCAN+rVV10": -0.1, "r²SCAN": -0.1, "PBEsol": -0.2}, {"member": "Ga", "note": "No value, as the polar phase relaxed to a structure nearer to the tetragonal phase."}, {"member": "Sc", "note": "Its own record lists a doubt. The cell that is listed as the polar phase is strongly distorted, and lies 32% of the way to the tetragonal phase. The cell that is listed as the best-oriented polar phase is strongly distorted, and lies 31% of the way to the tetragonal phase.", "LDA": -0.2}]}, {"quantity": "the polar phase's gap, in eV", "methods_and_checks": ["DFT, from structures that the learned potential PET-MAD proposed. Each semilocal functional has its own relaxations, and any other method is a single point on those of r²SCAN+rVV10. A film is a bulk cell, strained from its own composition's stress-free polar phase. The gap counts a defect's level. The nearest checks against measurements follow. The HSE06 gap, against a film of Hf0.5Zr0.5O2: 6% too high on 1 value (mark 10%). This met our marks."], "members": [{"member": "Al", "note": "No value, as the polar phase relaxed to a structure nearer to the tetragonal phase."}, {"member": "Y", "r²SCAN+rVV10": 4.24, "r²SCAN": 4.28, "PBEsol": 3.79, "LDA": 3.78, "HSE06": 5.37}, {"member": "La", "note": "No value, as the polar phase distorted past our own limits for counting it as that phase, or changed its variant."}, {"member": "Gd", "r²SCAN+rVV10": 4.17, "r²SCAN": 4.23, "PBEsol": 3.75, "LDA": 3.72, "HSE06": 5.32}, {"member": "Ga", "note": "No value, as the polar phase relaxed to a structure nearer to the tetragonal phase."}, {"member": "Sc", "note": "Its own record lists a doubt. The cell that is listed as the polar phase is strongly distorted, and lies 32% of the way to the tetragonal phase.", "r²SCAN+rVV10": 4.16, "r²SCAN": 4.18, "PBEsol": 3.69, "LDA": 3.71, "HSE06": 5.32}], "agreement": {"margin": 0.03, "all methods": {"on_each_member's_sign": {"agree": 3, "disagree": 0}, "on_each_pair's_order": {"agree": 2, "disagree": 0, "too_close_to_tell": 1}}, "r²SCAN against r²SCAN+rVV10": {"on_each_member's_sign": {"agree": 3, "disagree": 0}, "on_each_pair's_order": {"agree": 2, "disagree": 0, "too_close_to_tell": 1}, "mean_difference": 0.04, "mean_absolute_difference_as_percent_of_the_mean_size": 1.0, "mean_absolute_difference_in_changes_between_members_as_percent_of_their_mean_size": 50.0}, "PBEsol against r²SCAN+rVV10": {"on_each_member's_sign": {"agree": 3, "disagree": 0}, "on_each_pair's_order": {"agree": 2, "disagree": 0, "too_close_to_tell": 1}, "mean_difference": -0.447, "mean_absolute_difference_as_percent_of_the_mean_size": 10.7, "mean_absolute_difference_in_changes_between_members_as_percent_of_their_mean_size": 62.5}, "LDA against r²SCAN+rVV10": {"on_each_member's_sign": {"agree": 3, "disagree": 0}, "on_each_pair's_order": {"agree": 2, "disagree": 0, "too_close_to_tell": 1}, "mean_difference": -0.453, "mean_absolute_difference_as_percent_of_the_mean_size": 10.8, "mean_absolute_difference_in_changes_between_members_as_percent_of_their_mean_size": 12.5}, "HSE06 against r²SCAN+rVV10": {"on_each_member's_sign": {"agree": 3, "disagree": 0}, "on_each_pair's_order": {"agree": 2, "disagree": 0, "too_close_to_tell": 1}, "mean_difference": 1.15, "mean_absolute_difference_as_percent_of_the_mean_size": 27.4, "mean_absolute_difference_in_changes_between_members_as_percent_of_their_mean_size": 37.5}}}]}